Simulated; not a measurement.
{"formula": "C3H10BaNO9P3", "space_group": "P-1", "property": "band gap", "method": {"name": "HSE06, without phonons or spin–orbit coupling, but for the values that name the coupling", "program": "dft"}, "notes": ["Coordinates of k are in the reciprocal axes of the conventional cell."], "structure": {"cell": {"a": 7.608, "b": 8.37, "c": 9.108, "alpha": 101.88, "beta": 96.12, "gamma": 107.34}, "sites": [["Ba", "2i", 0.1053, 0.2756, 0.4435], ["C", "2i", 0.0834, 0.7164, 0.1298], ["C", "2i", 0.3546, 0.6646, 0.0233], ["C", "2i", 0.4055, 0.8411, 0.2915], ["P", "2i", 0.0161, 0.1102, 0.8154], ["P", "2i", 0.2922, 0.6646, 0.8233], ["P", "2i", 0.3736, 0.6849, 0.4077], ["O", "2i", 0.0675, 0.0963, 0.6602], ["O", "2i", 0.1079, 0.6937, 0.8001], ["O", "2i", 0.1312, 0.0514, 0.1705], ["O", "2i", 0.186, 0.6486, 0.4557], ["O", "2i", 0.1985, 0.1665, 0.9389], ["O", "2i", 0.3059, 0.4972, 0.7307], ["O", "2i", 0.3734, 0.5089, 0.304], ["O", "2i", 0.4592, 0.8231, 0.8067], ["O", "2i", 0.4555, 0.2362, 0.4673], ["N", "2i", 0.2908, 0.787, 0.1337], ["H", "2i", 0.0221, 0.6531, 0.0107], ["H", "2i", 0.0577, 0.6237, 0.1999], ["H", "2i", 0.1741, 0.1255, 0.0351], ["H", "2i", 0.2926, 0.5354, 0.039], ["H", "2i", 0.314, 0.9011, 0.1005], ["H", "2i", 0.3741, 0.9523, 0.3545], ["H", "2i", 0.4476, 0.1152, 0.7207], ["H", "2i", 0.4979, 0.8006, 0.7043], ["H", "2i", 0.5043, 0.5044, 0.2871], ["H", "2i", 0.5066, 0.7022, 0.0529]], "relaxed_in": "r²SCAN+rVV10", "starting_structure": "a measured one from the Crystallography Open Database"}, "values": {"band_gap_eV": 7.67, "gap_type": "indirect, but nearly direct", "valence_top_at": "zone-boundary point k = (0, 0.5, −0.5)", "conduction_bottom_at": "Γ", "least_direct_gap_eV": 7.68, "least_direct_gap_at": "Γ", "band_gap_with_spin_orbit_eV": 7.67}, "ground_state": {"method": "r²SCAN+rVV10", "program": "dft", "energy_above_hull_meV_per_atom": 116, "band_gap_eV": 6.42, "magnetic_order": "none"}, "notes_on_the_results": {"notes": ["Spin–orbit coupling doesn't change the gap in r²SCAN on this structure, and so is taken not to change HSE06's."], "on_the_method": {"known_error": "In our tests on 19 crystals other than halides to which it gave over 6 eV, HSE06 missed the measured gap, mostly an edge of absorption, by 0.65 eV on average, and was usually too narrow."}}, "run_times": {"this_property": ["HSE06 single point with band energies (54 atoms, 12 k-points, bands at 8 k-points): 42 s on 16 vCPUs (AMD EPYC).", "r²SCAN single point, 2 runs (54 atoms): 9 s (18 k-points) and 28 s (80 k-points) on 16 vCPUs (AMD EPYC).", "r²SCAN single point with band energies, 2 runs (54 atoms, 18 k-points): 14 s (bands at 37 k-points) and 29 s (bands at 106 k-points) on 16 vCPUs (AMD EPYC).", "r²SCAN+SOC single point with band energies (54 atoms, 18 k-points, with a search for the band edges over many further k-points): 32 s on 16 vCPUs (AMD EPYC).", "Together these used 41 vCPU-minutes.", "Of these, the runs added for a study of the band edges with spin–orbit coupling (methods run: r²SCAN, r²SCAN+SOC) used 30 vCPU-minutes.", "A calculation may also rest on runs that weren't added for it."]}}